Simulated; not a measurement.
{"series": "Ions by the loss of X from SiFX, in the gas", "what_changes": "the ligand X", "about": "These values are gathered from the members' own records, and the series may have further members that aren't given here. A pair of members is compared in the methods that have both. The methods disagree on it if two put it in opposite orders, each by more than any stated margin, and it's otherwise too close to tell if one is within that margin. Signs are counted likewise. A percentage is null where the mean size is within the margin. Agreement between methods doesn't show that they're right.", "quantities": [{"quantity": "the threshold at 0 K of dissociative attachment, with the electron on what is lost, in eV", "methods_and_checks": ["A threshold is the least energy that an electron has to bring for the parts at rest, with no barrier or resonance calculated, and a negative one means that the step gives out energy. Single points in PySCF, in a triple-zeta basis with diffuse functions (quadruple zeta for CCSD(T)), on ωB97X-D3(BJ) structures, with a shared spin–orbit shift and, unless the value is vertical, zero-point energy. A member may never have been made. Each ion has the lowest form that any start reached. Other isomers weren't searched for, and may lie lower. Thresholds of attachment aren't checked against measurements."], "members": [{"member": "e⁻ + SiCpF → SiF + Cp⁻ (X = Cp)", "ωB97M-V": 1.57, "PBE0-D3(BJ)": 1.57, "r²SCAN-D4": 1.51, "B2GP-PLYP-D3(BJ)": 1.47, "CCSD(T)": 1.45}, {"member": "e⁻ + SiHF → SiF + H⁻ (X = H)", "ωB97M-V": 2.42, "PBE0-D3(BJ)": 2.4, "r²SCAN-D4": 2.34, "B2GP-PLYP-D3(BJ)": 2.54, "CCSD(T)": 2.44}, {"member": "e⁻ + SiMeF → SiF + CH3⁻ (X = Me)", "ωB97M-V": 3.23, "PBE0-D3(BJ)": 3.2, "r²SCAN-D4": 3.12, "B2GP-PLYP-D3(BJ)": 3.17, "CCSD(T)": 3.15}, {"member": "e⁻ + SiEtF → SiF + C2H5⁻ (X = Et)", "ωB97M-V": 3.32, "PBE0-D3(BJ)": 3.3, "r²SCAN-D4": 3.21, "B2GP-PLYP-D3(BJ)": 3.28, "CCSD(T)": 3.25}, {"member": "e⁻ + Si(CF3)F → SiF + CF3⁻ (X = CF3, trifluoromethyl)", "ωB97M-V": 1.29, "PBE0-D3(BJ)": 1.32, "r²SCAN-D4": 1.26, "B2GP-PLYP-D3(BJ)": 1.26, "CCSD(T)": 1.27}, {"member": "e⁻ + Si(vinyl)F → SiF + C2H3⁻ (X = vinyl, vinyl)", "ωB97M-V": 3.02, "PBE0-D3(BJ)": 3.04, "r²SCAN-D4": 2.97, "B2GP-PLYP-D3(BJ)": 3.04, "CCSD(T)": 2.99}, {"member": "e⁻ + Si(SiH3)F → SiF + SiH3⁻ (X = SiH3, silyl)", "ωB97M-V": 1.0, "PBE0-D3(BJ)": 1.03, "r²SCAN-D4": 0.97, "B2GP-PLYP-D3(BJ)": 1.1, "CCSD(T)": 1.02}, {"member": "e⁻ + SiF2 → SiF + F⁻ (X = F)", "ωB97M-V": 3.33, "PBE0-D3(BJ)": 3.17, "r²SCAN-D4": 3.23, "B2GP-PLYP-D3(BJ)": 3.19, "CCSD(T)": 3.28}, {"member": "e⁻ + SiFCl → SiF + Cl⁻ (X = Cl)", "ωB97M-V": 1.16, "PBE0-D3(BJ)": 1.08, "r²SCAN-D4": 1.08, "B2GP-PLYP-D3(BJ)": 1.07, "CCSD(T)": 1.09}, {"member": "e⁻ + SiFBr → SiF + Br⁻ (X = Br)", "ωB97M-V": 0.7, "PBE0-D3(BJ)": 0.65, "r²SCAN-D4": 0.65, "B2GP-PLYP-D3(BJ)": 0.63, "CCSD(T)": 0.61}, {"member": "e⁻ + SiFI → SiF + I⁻ (X = I)", "ωB97M-V": 0.15, "PBE0-D3(BJ)": 0.15, "r²SCAN-D4": 0.13, "B2GP-PLYP-D3(BJ)": 0.15, "CCSD(T)": 0.08}, {"member": "e⁻ + SiF(NCO) → SiF + NCO⁻ (X = NCO, isocyanato)", "ωB97M-V": 1.49, "PBE0-D3(BJ)": 1.45, "r²SCAN-D4": 1.48, "B2GP-PLYP-D3(BJ)": 1.41, "CCSD(T)": 1.35}, {"member": "e⁻ + SiF(NH2) → SiF + NH2⁻ (X = NH2, amido)", "ωB97M-V": 4.02, "PBE0-D3(BJ)": 3.97, "r²SCAN-D4": 3.94, "B2GP-PLYP-D3(BJ)": 3.93, "CCSD(T)": 3.9}, {"member": "e⁻ + SiF(NHMe) → SiF + NHMe⁻ (X = NHMe, methylamido)", "ωB97M-V": 4.05, "PBE0-D3(BJ)": 3.99, "r²SCAN-D4": 3.96, "B2GP-PLYP-D3(BJ)": 4.01, "CCSD(T)": 3.99}, {"member": "e⁻ + SiF(NMe2) → SiF + NMe2⁻ (X = NMe2, dimethylamido)", "ωB97M-V": 3.74, "PBE0-D3(BJ)": 3.63, "r²SCAN-D4": 3.57, "B2GP-PLYP-D3(BJ)": 3.71, "CCSD(T)": 3.71}, {"member": "e⁻ + SiF(OH) → SiF + OH⁻ (X = OH, hydroxo)", "ωB97M-V": 3.85, "PBE0-D3(BJ)": 3.74, "r²SCAN-D4": 3.75, "B2GP-PLYP-D3(BJ)": 3.72, "CCSD(T)": 3.73}, {"member": "e⁻ + SiF(OMe) → SiF + OCH3⁻ (X = OMe, methoxo)", "ωB97M-V": 3.53, "PBE0-D3(BJ)": 3.36, "r²SCAN-D4": 3.35, "B2GP-PLYP-D3(BJ)": 3.47, "CCSD(T)": 3.48}, {"member": "e⁻ + SiF(OEt) → SiF + OEt⁻ (X = OEt, ethoxo)", "ωB97M-V": 3.43, "PBE0-D3(BJ)": 3.25, "r²SCAN-D4": 3.22, "B2GP-PLYP-D3(BJ)": 3.35, "CCSD(T)": 3.36}, {"member": "e⁻ + SiF(OSiH3) → SiF + SiH3O⁻ (X = OSiH3, siloxo)", "ωB97M-V": 2.55, "PBE0-D3(BJ)": 2.4, "r²SCAN-D4": 2.37, "B2GP-PLYP-D3(BJ)": 2.51, "CCSD(T)": 2.48}, {"member": "e⁻ + SiF(SH) → SiF + SH⁻ (X = SH, sulfanyl)", "ωB97M-V": 1.54, "PBE0-D3(BJ)": 1.53, "r²SCAN-D4": 1.52, "B2GP-PLYP-D3(BJ)": 1.5, "CCSD(T)": 1.47}], "agreement": {"margin": 0.05, "all methods": {"on_each_member's_sign": {"agree": 20, "disagree": 0}, "on_each_pair's_order": {"agree": 178, "disagree": 0, "too_close_to_tell": 12}}, "PBE0-D3(BJ) against ωB97M-V": {"on_each_member's_sign": {"agree": 20, "disagree": 0}, "on_each_pair's_order": {"agree": 181, "disagree": 0, "too_close_to_tell": 9}, "mean_difference": -0.058, "mean_absolute_difference_as_percent_of_the_mean_size": 2.7, "mean_absolute_difference_in_changes_between_members_as_percent_of_their_mean_size": 5.4}, "r²SCAN-D4 against ωB97M-V": {"on_each_member's_sign": {"agree": 20, "disagree": 0}, "on_each_pair's_order": {"agree": 182, "disagree": 0, "too_close_to_tell": 8}, "mean_difference": -0.088, "mean_absolute_difference_as_percent_of_the_mean_size": 3.6, "mean_absolute_difference_in_changes_between_members_as_percent_of_their_mean_size": 4.7}, "B2GP-PLYP-D3(BJ) against ωB97M-V": {"on_each_member's_sign": {"agree": 20, "disagree": 0}, "on_each_pair's_order": {"agree": 182, "disagree": 0, "too_close_to_tell": 8}, "mean_difference": -0.044, "mean_absolute_difference_as_percent_of_the_mean_size": 2.8, "mean_absolute_difference_in_changes_between_members_as_percent_of_their_mean_size": 4.9}, "CCSD(T) against ωB97M-V": {"on_each_member's_sign": {"agree": 20, "disagree": 0}, "on_each_pair's_order": {"agree": 184, "disagree": 0, "too_close_to_tell": 6}, "mean_difference": -0.0645, "mean_absolute_difference_as_percent_of_the_mean_size": 2.8, "mean_absolute_difference_in_changes_between_members_as_percent_of_their_mean_size": 3.4}}}, {"quantity": "the threshold at 0 K of dissociative ionisation, in eV", "methods_and_checks": ["A threshold is the least energy that an electron has to bring for the parts at rest, with no barrier or resonance calculated, and a negative one means that the step gives out energy. Single points in PySCF, in a triple-zeta basis with diffuse functions (quadruple zeta for CCSD(T)), on ωB97X-D3(BJ) structures, with a shared spin–orbit shift and, unless the value is vertical, zero-point energy. A member may never have been made. Each ion has the lowest form that any start reached. Other isomers weren't searched for, and may lie lower. The check that follows covers only the members that are marked as within it. On 16 measured thresholds of dissociative ionisation (of halomethanes, three hydrides and three carbonyls), ωB97M-V is off by a mean of 0.25 eV (2.1%), which passes the limit of 3% that was set beforehand, as do its trends."], "members": [{"member": "e⁻ + SiCpF → SiF⁺ + Cp + 2 e⁻ (X = Cp)", "ωB97M-V": 10.51, "PBE0-D3(BJ)": 10.83, "r²SCAN-D4": 10.77, "B2GP-PLYP-D3(BJ)": 10.64, "CCSD(T)": 10.62}, {"member": "e⁻ + SiHF → SiF⁺ + H + 2 e⁻ (X = H)", "ωB97M-V": 10.34, "PBE0-D3(BJ)": 10.51, "r²SCAN-D4": 10.58, "B2GP-PLYP-D3(BJ)": 10.39, "CCSD(T)": 10.52}, {"member": "e⁻ + SiMeF → SiF⁺ + CH3 + 2 e⁻ (X = Me)", "ωB97M-V": 10.44, "PBE0-D3(BJ)": 10.65, "r²SCAN-D4": 10.56, "B2GP-PLYP-D3(BJ)": 10.46, "CCSD(T)": 10.56}, {"member": "e⁻ + SiEtF → SiF⁺ + C2H5 + 2 e⁻ (X = Et)", "ωB97M-V": 10.24, "PBE0-D3(BJ)": 10.43, "r²SCAN-D4": 10.33, "B2GP-PLYP-D3(BJ)": 10.28, "CCSD(T)": 10.38}, {"member": "e⁻ + Si(CF3)F → SiF⁺ + CF3 + 2 e⁻ (X = CF3, trifluoromethyl)", "ωB97M-V": 10.29, "PBE0-D3(BJ)": 10.34, "r²SCAN-D4": 10.33, "B2GP-PLYP-D3(BJ)": 10.25, "CCSD(T)": 10.39}, {"member": "e⁻ + Si(vinyl)F → SiF⁺ + C2H3 + 2 e⁻ (X = vinyl, vinyl)", "ωB97M-V": 10.88, "PBE0-D3(BJ)": 11.09, "r²SCAN-D4": 11.0, "B2GP-PLYP-D3(BJ)": 10.98, "CCSD(T)": 11.02}, {"member": "e⁻ + Si(SiH3)F → SiF⁺ + SiH3 + 2 e⁻ (X = SiH3, silyl)", "ωB97M-V": 9.61, "PBE0-D3(BJ)": 9.87, "r²SCAN-D4": 9.8, "B2GP-PLYP-D3(BJ)": 9.67, "CCSD(T)": 9.75}, {"member": "e⁻ + SiF2 → SiF⁺ + F + 2 e⁻ (X = F)", "ωB97M-V": 13.83, "PBE0-D3(BJ)": 13.92, "r²SCAN-D4": 14.08, "B2GP-PLYP-D3(BJ)": 13.88, "CCSD(T)": 13.98}, {"member": "e⁻ + SiFCl → SiF⁺ + Cl + 2 e⁻ (X = Cl)", "ωB97M-V": 11.9, "PBE0-D3(BJ)": 12.12, "r²SCAN-D4": 12.22, "B2GP-PLYP-D3(BJ)": 11.91, "CCSD(T)": 11.97}, {"member": "e⁻ + SiFBr → SiF⁺ + Br + 2 e⁻ (X = Br)", "ωB97M-V": 11.09, "PBE0-D3(BJ)": 11.44, "r²SCAN-D4": 11.54, "B2GP-PLYP-D3(BJ)": 11.2, "CCSD(T)": 11.23}, {"member": "e⁻ + SiFI → SiF⁺ + I + 2 e⁻ (X = I)", "ωB97M-V": 10.24, "PBE0-D3(BJ)": 10.65, "r²SCAN-D4": 10.7, "B2GP-PLYP-D3(BJ)": 10.4, "CCSD(T)": 10.38}, {"member": "e⁻ + SiF(NCO) → SiF⁺ + NCO + 2 e⁻ (X = NCO, isocyanato)", "ωB97M-V": 12.13, "PBE0-D3(BJ)": 12.39, "r²SCAN-D4": 12.4, "B2GP-PLYP-D3(BJ)": 12.34, "CCSD(T)": 12.29}, {"member": "e⁻ + SiF(NH2) → SiF⁺ + NH2 + 2 e⁻ (X = NH2, amido)", "ωB97M-V": 11.86, "PBE0-D3(BJ)": 12.03, "r²SCAN-D4": 12.03, "B2GP-PLYP-D3(BJ)": 11.91, "CCSD(T)": 11.98}, {"member": "e⁻ + SiF(NHMe) → SiF⁺ + NHMe + 2 e⁻ (X = NHMe, methylamido)", "ωB97M-V": 11.6, "PBE0-D3(BJ)": 11.78, "r²SCAN-D4": 11.77, "B2GP-PLYP-D3(BJ)": 11.71, "CCSD(T)": 11.78}, {"member": "e⁻ + SiF(NMe2) → SiF⁺ + NMe2 + 2 e⁻ (X = NMe2, dimethylamido)", "ωB97M-V": 11.37, "PBE0-D3(BJ)": 11.55, "r²SCAN-D4": 11.54, "B2GP-PLYP-D3(BJ)": 11.51, "CCSD(T)": 11.58}, {"member": "e⁻ + SiF(OH) → SiF⁺ + OH + 2 e⁻ (X = OH, hydroxo)", "ωB97M-V": 12.72, "PBE0-D3(BJ)": 12.84, "r²SCAN-D4": 12.92, "B2GP-PLYP-D3(BJ)": 12.79, "CCSD(T)": 12.87}, {"member": "e⁻ + SiF(OMe) → SiF⁺ + OCH3 + 2 e⁻ (X = OMe, methoxo)", "ωB97M-V": 12.16, "PBE0-D3(BJ)": 12.25, "r²SCAN-D4": 12.3, "B2GP-PLYP-D3(BJ)": 12.3, "CCSD(T)": 12.38}, {"member": "e⁻ + SiF(OEt) → SiF⁺ + OEt + 2 e⁻ (X = OEt, ethoxo)", "note": "OEt keeps 1 imaginary mode, of up to 64i cm⁻¹, which pushing the atoms that way didn't remove.", "ωB97M-V": 12.13, "PBE0-D3(BJ)": 12.23, "r²SCAN-D4": 12.28, "B2GP-PLYP-D3(BJ)": 12.3, "CCSD(T)": 12.37}, {"member": "e⁻ + SiF(OSiH3) → SiF⁺ + SiH3O + 2 e⁻ (X = OSiH3, siloxo)", "ωB97M-V": 12.87, "PBE0-D3(BJ)": 12.98, "r²SCAN-D4": 13.02, "B2GP-PLYP-D3(BJ)": 13.05, "CCSD(T)": 13.1}, {"member": "e⁻ + SiF(SH) → SiF⁺ + SH + 2 e⁻ (X = SH, sulfanyl)", "ωB97M-V": 10.97, "PBE0-D3(BJ)": 11.25, "r²SCAN-D4": 11.29, "B2GP-PLYP-D3(BJ)": 11.02, "CCSD(T)": 11.08}], "agreement": {"margin": 0.05, "all methods": {"on_each_member's_sign": {"agree": 20, "disagree": 0}, "on_each_pair's_order": {"agree": 177, "disagree": 4, "too_close_to_tell": 9}}, "PBE0-D3(BJ) against ωB97M-V": {"on_each_member's_sign": {"agree": 20, "disagree": 0}, "on_each_pair's_order": {"agree": 180, "disagree": 1, "too_close_to_tell": 9}, "mean_difference": 0.198, "mean_absolute_difference_as_percent_of_the_mean_size": 1.7, "mean_absolute_difference_in_changes_between_members_as_percent_of_their_mean_size": 8.7}, "r²SCAN-D4 against ωB97M-V": {"on_each_member's_sign": {"agree": 20, "disagree": 0}, "on_each_pair's_order": {"agree": 178, "disagree": 2, "too_close_to_tell": 10}, "mean_difference": 0.214, "mean_absolute_difference_as_percent_of_the_mean_size": 1.9, "mean_absolute_difference_in_changes_between_members_as_percent_of_their_mean_size": 9.8}, "B2GP-PLYP-D3(BJ) against ωB97M-V": {"on_each_member's_sign": {"agree": 20, "disagree": 0}, "on_each_pair's_order": {"agree": 180, "disagree": 0, "too_close_to_tell": 10}, "mean_difference": 0.0905, "mean_absolute_difference_as_percent_of_the_mean_size": 0.8, "mean_absolute_difference_in_changes_between_members_as_percent_of_their_mean_size": 6.0}, "CCSD(T) against ωB97M-V": {"on_each_member's_sign": {"agree": 20, "disagree": 0}, "on_each_pair's_order": {"agree": 181, "disagree": 0, "too_close_to_tell": 9}, "mean_difference": 0.153, "mean_absolute_difference_as_percent_of_the_mean_size": 1.3, "mean_absolute_difference_in_changes_between_members_as_percent_of_their_mean_size": 4.1}}}, {"quantity": "the threshold at 0 K of dissociative attachment, with the electron on what remains, in eV", "methods_and_checks": ["A threshold is the least energy that an electron has to bring for the parts at rest, with no barrier or resonance calculated, and a negative one means that the step gives out energy. Single points in PySCF, in a triple-zeta basis with diffuse functions (quadruple zeta for CCSD(T)), on ωB97X-D3(BJ) structures, with a shared spin–orbit shift and, unless the value is vertical, zero-point energy. A member may never have been made. Each ion has the lowest form that any start reached. Other isomers weren't searched for, and may lie lower. Thresholds of attachment aren't checked against measurements."], "members": [{"member": "e⁻ + SiCpF → SiF⁻ + Cp (X = Cp)", "ωB97M-V": 2.61, "PBE0-D3(BJ)": 2.36, "r²SCAN-D4": 2.17, "B2GP-PLYP-D3(BJ)": 2.54, "CCSD(T)": 2.44}, {"member": "e⁻ + SiHF → SiF⁻ + H (X = H)", "ωB97M-V": 2.44, "PBE0-D3(BJ)": 2.03, "r²SCAN-D4": 1.99, "B2GP-PLYP-D3(BJ)": 2.28, "CCSD(T)": 2.33}, {"member": "e⁻ + SiMeF → SiF⁻ + CH3 (X = Me)", "ωB97M-V": 2.54, "PBE0-D3(BJ)": 2.18, "r²SCAN-D4": 1.97, "B2GP-PLYP-D3(BJ)": 2.35, "CCSD(T)": 2.37}, {"member": "e⁻ + SiEtF → SiF⁻ + C2H5 (X = Et)", "ωB97M-V": 2.34, "PBE0-D3(BJ)": 1.96, "r²SCAN-D4": 1.74, "B2GP-PLYP-D3(BJ)": 2.18, "CCSD(T)": 2.2}, {"member": "e⁻ + Si(CF3)F → SiF⁻ + CF3 (X = CF3, trifluoromethyl)", "ωB97M-V": 2.38, "PBE0-D3(BJ)": 1.87, "r²SCAN-D4": 1.74, "B2GP-PLYP-D3(BJ)": 2.15, "CCSD(T)": 2.2}, {"member": "e⁻ + Si(vinyl)F → SiF⁻ + C2H3 (X = vinyl, vinyl)", "ωB97M-V": 2.98, "PBE0-D3(BJ)": 2.62, "r²SCAN-D4": 2.41, "B2GP-PLYP-D3(BJ)": 2.87, "CCSD(T)": 2.83}, {"member": "e⁻ + Si(SiH3)F → SiF⁻ + SiH3 (X = SiH3, silyl)", "ωB97M-V": 1.7, "PBE0-D3(BJ)": 1.39, "r²SCAN-D4": 1.21, "B2GP-PLYP-D3(BJ)": 1.57, "CCSD(T)": 1.56}, {"member": "e⁻ + SiF2 → SiF⁻ + F (X = F)", "ωB97M-V": 5.92, "PBE0-D3(BJ)": 5.44, "r²SCAN-D4": 5.49, "B2GP-PLYP-D3(BJ)": 5.78, "CCSD(T)": 5.79}, {"member": "e⁻ + SiFCl → SiF⁻ + Cl (X = Cl)", "ωB97M-V": 4.0, "PBE0-D3(BJ)": 3.65, "r²SCAN-D4": 3.62, "B2GP-PLYP-D3(BJ)": 3.81, "CCSD(T)": 3.79}, {"member": "e⁻ + SiFBr → SiF⁻ + Br (X = Br)", "ωB97M-V": 3.19, "PBE0-D3(BJ)": 2.96, "r²SCAN-D4": 2.95, "B2GP-PLYP-D3(BJ)": 3.1, "CCSD(T)": 3.04}, {"member": "e⁻ + SiFI → SiF⁻ + I (X = I)", "ωB97M-V": 2.33, "PBE0-D3(BJ)": 2.17, "r²SCAN-D4": 2.11, "B2GP-PLYP-D3(BJ)": 2.29, "CCSD(T)": 2.19}, {"member": "e⁻ + SiF(NCO) → SiF⁻ + NCO (X = NCO, isocyanato)", "ωB97M-V": 4.23, "PBE0-D3(BJ)": 3.92, "r²SCAN-D4": 3.8, "B2GP-PLYP-D3(BJ)": 4.23, "CCSD(T)": 4.11}, {"member": "e⁻ + SiF(NH2) → SiF⁻ + NH2 (X = NH2, amido)", "ωB97M-V": 3.95, "PBE0-D3(BJ)": 3.56, "r²SCAN-D4": 3.44, "B2GP-PLYP-D3(BJ)": 3.81, "CCSD(T)": 3.8}, {"member": "e⁻ + SiF(NHMe) → SiF⁻ + NHMe (X = NHMe, methylamido)", "ωB97M-V": 3.7, "PBE0-D3(BJ)": 3.31, "r²SCAN-D4": 3.18, "B2GP-PLYP-D3(BJ)": 3.61, "CCSD(T)": 3.59}, {"member": "e⁻ + SiF(NMe2) → SiF⁻ + NMe2 (X = NMe2, dimethylamido)", "ωB97M-V": 3.47, "PBE0-D3(BJ)": 3.08, "r²SCAN-D4": 2.94, "B2GP-PLYP-D3(BJ)": 3.41, "CCSD(T)": 3.39}, {"member": "e⁻ + SiF(OH) → SiF⁻ + OH (X = OH, hydroxo)", "ωB97M-V": 4.82, "PBE0-D3(BJ)": 4.37, "r²SCAN-D4": 4.33, "B2GP-PLYP-D3(BJ)": 4.68, "CCSD(T)": 4.68}, {"member": "e⁻ + SiF(OMe) → SiF⁻ + OCH3 (X = OMe, methoxo)", "ωB97M-V": 4.25, "PBE0-D3(BJ)": 3.78, "r²SCAN-D4": 3.71, "B2GP-PLYP-D3(BJ)": 4.2, "CCSD(T)": 4.19}, {"member": "e⁻ + SiF(OEt) → SiF⁻ + OEt (X = OEt, ethoxo)", "note": "OEt keeps 1 imaginary mode, of up to 64i cm⁻¹, which pushing the atoms that way didn't remove.", "ωB97M-V": 4.23, "PBE0-D3(BJ)": 3.76, "r²SCAN-D4": 3.69, "B2GP-PLYP-D3(BJ)": 4.19, "CCSD(T)": 4.19}, {"member": "e⁻ + SiF(OSiH3) → SiF⁻ + SiH3O (X = OSiH3, siloxo)", "ωB97M-V": 4.97, "PBE0-D3(BJ)": 4.51, "r²SCAN-D4": 4.42, "B2GP-PLYP-D3(BJ)": 4.95, "CCSD(T)": 4.91}, {"member": "e⁻ + SiF(SH) → SiF⁻ + SH (X = SH, sulfanyl)", "ωB97M-V": 3.06, "PBE0-D3(BJ)": 2.77, "r²SCAN-D4": 2.7, "B2GP-PLYP-D3(BJ)": 2.91, "CCSD(T)": 2.89}], "agreement": {"margin": 0.05, "all methods": {"on_each_member's_sign": {"agree": 20, "disagree": 0}, "on_each_pair's_order": {"agree": 178, "disagree": 4, "too_close_to_tell": 8}}, "PBE0-D3(BJ) against ωB97M-V": {"on_each_member's_sign": {"agree": 20, "disagree": 0}, "on_each_pair's_order": {"agree": 181, "disagree": 1, "too_close_to_tell": 8}, "mean_difference": -0.371, "mean_absolute_difference_as_percent_of_the_mean_size": 10.7, "mean_absolute_difference_in_changes_between_members_as_percent_of_their_mean_size": 8.4}, "r²SCAN-D4 against ωB97M-V": {"on_each_member's_sign": {"agree": 20, "disagree": 0}, "on_each_pair's_order": {"agree": 179, "disagree": 2, "too_close_to_tell": 9}, "mean_difference": -0.475, "mean_absolute_difference_as_percent_of_the_mean_size": 13.7, "mean_absolute_difference_in_changes_between_members_as_percent_of_their_mean_size": 9.8}, "B2GP-PLYP-D3(BJ) against ωB97M-V": {"on_each_member's_sign": {"agree": 20, "disagree": 0}, "on_each_pair's_order": {"agree": 181, "disagree": 0, "too_close_to_tell": 9}, "mean_difference": -0.11, "mean_absolute_difference_as_percent_of_the_mean_size": 3.2, "mean_absolute_difference_in_changes_between_members_as_percent_of_their_mean_size": 5.9}, "CCSD(T) against ωB97M-V": {"on_each_member's_sign": {"agree": 20, "disagree": 0}, "on_each_pair's_order": {"agree": 182, "disagree": 0, "too_close_to_tell": 8}, "mean_difference": -0.131, "mean_absolute_difference_as_percent_of_the_mean_size": 3.8, "mean_absolute_difference_in_changes_between_members_as_percent_of_their_mean_size": 4.0}}}]}